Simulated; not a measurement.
{"formula": "CeRu4P12", "space_group": "Im-3", "property": "relaxed structure and ground state", "method": {"name": "BEEF-vdW", "program": "VASP 6.6.1", "in_general": "The crystal is relaxed with density functional theory in VASP, a plane-wave PAW code, using BEEF-vdW, a nonlocal van der Waals functional that was trained on molecules, solids and surfaces, with spin. DFT starts from a learned potential's guess (PET-MAD or PET-OMat) where that lies near the starting structure, and from the starting structure too where the guess goes far. A few collinear magnetic orders are tried wherever a moment survives, and the relaxation keeps the starting symmetry unless such an order lowers it. All this is at 0 K, for perfectly ordered crystals, without zero-point energy, spin–orbit coupling or a Hubbard U. VASP gives the energies, forces and stresses, and our own optimiser moves the atoms and the cell, with the stress corrected for the finite cutoff."}, "notes": ["Ce's 4f electrons are in the valence. Functionals often place such levels poorly, and we haven't tested BEEF-vdW on them."], "structure": {"cell": {"a": 8.097}, "sites": [["Ce", "2a", 0, 0, 0], ["Ru", "8c", 0.25, 0.25, 0.25], ["P", "24g", 0, 0.143, 0.3567]], "relaxed_in": "BEEF-vdW", "starting_structure": "a calculated one from the Materials Project", "before_relaxation": {"space_group": "Im-3", "cell": {"a": 8.055}, "sites": [["Ce", "2a", 0, 0, 0], ["Ru", "8c", 0.25, 0.25, 0.25], ["P", "24g", 0, 0.1433, 0.3565]]}}, "values": {"volume_Å3_per_atom": 15.61, "density_g_per_cm3": 5.73, "formation_energy_eV_per_atom": -0.654, "band_gap_eV": 0.17, "least_direct_gap_eV": 0.17, "magnetic_order": "none"}, "notes_on_the_results": {"notes": ["Relaxed CeRu₄P₁₂: space group Im-3, 17 atoms in the primitive cell, 15.61 Å³ per atom, 5.73 g/cm³", "Neighbours: Ce has 12 P at 3.11 Å and 8 Ru at 3.51 Å. Ru has 6 P at 2.37 Å and 2 Ce at 3.51 Å [RuP₆ octahedron, angles 82 to 98°]. P has 2 P at 2.31 and 2.32 Å, 2 Ru at 2.37 Å and 1 Ce at 3.11 Å.", "Formation energy: −0.654 eV per atom, from fcc Ce (space group Fm-3m), hcp Ru (space group P6_3/mmc) and black P (space group Cmce; measured enthalpies usually start from red P or else from white P, which lies higher).", "Magnetism: no moments.", "No state is clearly lower than this one, of those found from four collinear starts. On the structure relaxed from parallel spins, rougher runs with fewer k-points give the states these energies in meV per Ce, by the share of Ce–Ce pairs that are opposed: half at 7.02 Å (0.5 μB on Ce), −2.4; parallel (0.5 μB on Ce), 0; no moments, +1.8. With each relaxed and with the full k-points, this state lies 0.1 meV per Ce below parallel spins.", "Band gap (BEEF-vdW): 0.17 eV, direct, at Γ."]}, "run_times": {"this_calculation": ["VASP, BEEF-vdW single point, 15 runs: from 1.9 min (17 atoms, 5×5×5 k-mesh, spin-polarised, light settings) to 2.8 h (34 atoms, 108 k-points, spin-polarised) on 32 vCPUs, summing to 9.8 h.", "The learned potential PET-OMat, finite-difference Hessian to precondition DFT's relaxation, 2 runs (17 atoms): 8 s each on 4 vCPUs.", "VASP, BEEF-vdW relaxation, 2 runs (17 atoms, 5×5×5 k-mesh): 8.5 min (6 steps) and 19 min (spin-polarised, 4 steps) on 32 vCPUs.", "VASP, BEEF-vdW single point with band energies (17 atoms, 5×5×5 k-mesh, bands at 51 k-points): 6.0 min on 32 vCPUs (AMD EPYC).", "Together these used 331 vCPU-hours."]}}